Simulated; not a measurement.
{"formula": "Sc5GaAl2", "space_group": "I4/mcm", "property": "Bader charges", "method": {"name": "r²SCAN, with Bader's analysis of the density", "program": "our DFT code", "known_error": "In our tests on over 100 crystals, our DFT code's and VASP's mean charges of an element differed by 0.01 e in the median, and by about 0.3 e at most, in perchlorates, where our DFT code's match a calculation with all the electrons."}, "notes": ["Sites are numbered by element in the order of the structure's list, and are given only where an element's atoms differ by 0.05 e or more.", "A Bader charge is not an oxidation state: in a salt it's usually smaller, and in an alloy it also counts how the atoms share the space.", "Our own script averages the atoms' charges, and gives any maximum of the density on a bond between two like atoms of a non-metal or metalloid to those atoms.", "Electrons between the atoms, as in an electride, count as an atom's unless the density has a maximum there."], "structure": {"cell": {"a": 7.525, "c": 11.893}, "sites": [["Sc", "4c", 0, 0, 0], ["Sc", "16l", 0.1602, 0.6602, 0.154], ["Ga", "4a", 0, 0, 0.25], ["Al", "8h", 0.3675, 0.8675, 0]], "relaxed_in": "r²SCAN", "starting_structure": "a calculated one from the Alexandria database"}, "values": {"mean_charges_e": {"Sc": 1.27, "Ga": -2.29, "Al": -1.92}, "charges_of_unlike_sites_e": {"Sc1": 1.43, "Sc2": 1.23}, "mean_basin_volumes_Å3": {"Sc": 14.1, "Ga": 34.6, "Al": 30.8}, "electrons_outside_the_atoms_per_formula_unit": 0.22}, "ground_state": {"method": "r²SCAN", "program": "our DFT code", "energy_above_hull_meV_per_atom": 65, "magnetic_order": "none"}, "notes_on_the_results": {"notes": ["The density has maxima away from the nuclei, whose 0.22 electrons per formula unit belong to no atom."]}, "run_times": {"this_property": ["Our DFT code, r²SCAN single point with Bader charges (16 atoms, 7×7×7 k-mesh): 15 s on 16 vCPUs (AMD EPYC)."]}}